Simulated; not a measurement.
{"formula": "Nb5Cr4Mn", "space_group": "P4/mmm", "property": "electric field gradients and quadrupole couplings", "method": {"name": "r²SCAN", "program": "dft", "known_error": "In our tests on 74 crystals, none a known magnet or with a U, 83 quadrupole couplings lay typically 10% from the measured ones, but small ones can be far off, and in four salts with nearly degenerate d orbitals Fe's Mössbauer splittings were mostly 1.6 to 3 times too large."}, "notes": ["The gradients are for atoms at rest. Vzz is the tensor's principal value of largest size. A coupling is the size of eQVzz/h, for the isotope's tabulated quadrupole moment Q (Stone, IAEA, INDC(NDS)-0833, 2021). A site's number counts its element's sites in the structure's order.", "The gradients are those of the magnetic state, whose order, uneven filling of the orbitals or slight distortion can give a site a gradient or an asymmetry that the structure's symmetry forbids. Where it makes a site's atoms differ, the largest is given. An NQR line leaves out the hyperfine field of that order, which would split it.", "The remaining notes are on the crystal's structure and ground state.", "r²SCAN puts the magnetic metals Cr, Fe and Co too low in energy beside many of their compounds, so one that has been made can seem unstable, most of all where that element is among its competing phases.", "r²SCAN can give a metal moments that are too large, or that the real one lacks, and can choose the wrong order."], "caution": "Some of these results are doubtful; see the notes after them.", "values": {"sites": {"Nb1": {"Vzz_1e21_V_per_m2": -0.37, "asymmetry": 0.0, "Vzz_axis": "along c", "isotope": "93Nb", "quadrupole_coupling_size_MHz": 2.87, "highest_NQR_line_MHz": 0.479}, "Nb2": {"Vzz_1e21_V_per_m2": -0.36, "asymmetry": 0.0, "Vzz_axis": "along c", "isotope": "93Nb", "quadrupole_coupling_size_MHz": 2.79, "highest_NQR_line_MHz": 0.465}, "Nb3": {"Vzz_1e21_V_per_m2": 0.27, "asymmetry": 0.0, "Vzz_axis": "along c", "isotope": "93Nb", "quadrupole_coupling_size_MHz": 2.11, "highest_NQR_line_MHz": 0.352}, "Cr1": {"Vzz_1e21_V_per_m2": 0.39, "asymmetry": 0.0, "isotope": "53Cr", "quadrupole_coupling_size_MHz": 1.43, "highest_NQR_line_MHz": 0.713}, "Cr2": {"Vzz_1e21_V_per_m2": 0.53, "asymmetry": 0.0, "isotope": "53Cr", "quadrupole_coupling_size_MHz": 1.93, "highest_NQR_line_MHz": 0.965}, "Mn": {"Vzz_1e21_V_per_m2": -1.4, "asymmetry": 0.0, "isotope": "55Mn", "quadrupole_coupling_size_MHz": 11.2, "highest_NQR_line_MHz": 3.36}}}, "structure": {"cell": {"a": 3.09, "c": 15.498}, "sites": [["Nb", "1a", 0, 0, 0], ["Nb", "2g", 0, 0, 0.2014], ["Nb", "2g", 0, 0, 0.402], ["Cr", "2h", 0.5, 0.5, 0.1005], ["Cr", "2h", 0.5, 0.5, 0.3016], ["Mn", "1d", 0.5, 0.5, 0.5]], "relaxed_in": "r²SCAN", "starting_structure": "a guess, made by putting other elements into a known structure and scaling its cell"}, "ground_state": {"method": "r²SCAN", "program": "dft", "energy_above_hull_meV_per_atom": 143, "magnetic_order": "ferromagnetic", "kind_of_order_is_decided_in_this_method": false}, "notes_on_the_results": {"notes": ["At Nb1, a coarser mesh of k-points changes the gradient by 17%.", "At Nb2, a coarser mesh of k-points changes the gradient by 21%.", "At Nb3, a coarser mesh of k-points changes the gradient by 12%.", "By Löwdin's projections, Nb1's d orbitals hold 4.34 electrons, and dxy + dx²−y² − (dxz + dyz)/2 − dz² is +0.01, with z along the axis of Vzz; Nb2's d orbitals hold 4.33 electrons, and dxy + dx²−y² − (dxz + dyz)/2 − dz² is +0.01, with z along the axis of Vzz; Nb3's d orbitals hold 4.34 electrons, and dxy + dx²−y² − (dxz + dyz)/2 − dz² is −0.01, with z along the axis of Vzz. These counts move charge from anions to cations, so they compare only between sites with like neighbours, and to about 0.03 electron. A positive imbalance makes Vzz more positive, but uneven p orbitals, which aren't counted, often outweigh it.", "At Cr1, Cr2 and Mn, a coarser mesh of k-points may change the gradient by up to a quarter, or by 0.04 × 10²¹ V/m² where it is small.", "The remaining notes are on the crystal's structure and ground state.", "The magnetic order is undecided, since the lowest states are too close to rank with confidence."]}, "run_times": {"this_property": ["r²SCAN single point with electric field gradients, 2 runs (10 atoms, spin-polarised): 59 s (1,350 k-points) and 77 s (2,704 k-points) on 16 vCPUs (AMD EPYC).", "r²SCAN single point (10 atoms, 576 k-points, spin-polarised): 1.7 min on 4 vCPUs (AMD EPYC).", "Together these used 43 vCPU-minutes."]}}